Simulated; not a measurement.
{"formula": "BaMn2Ge2", "space_group": "I4/mmm", "property": "magnetocrystalline anisotropy and orbital moments", "method": {"name": "r²SCAN with spin–orbit coupling, in the projected form, by second variation, summed by tetrahedra", "program": "dft", "known_error": "On 20 ferromagnetic metals in our tests, given their measured structures and orders, it had the measured easy direction for 16 and the anisotropy constant within a factor of two for 10, but another order can reverse its sign. r²SCAN has no unique form for spins that can tilt. On 60 random magnets with small cells, in the DFT code but with smearing, older PAW data and coarser k-meshes, the spin–orbit part in its multicollinear form, which we trust less, differed from the projected form's by a median of 21%, and had the other sign for 6. In the projected form, second variation came within 10% of self-consistent runs for 56 of the 58 of those that had both."}, "notes": ["These values belong to the calculated collinear order, which may well not be the real one, and another order would have others.", "In the calculated order, spins are opposed in all of the Mn–Mn pairs at 3.16 Å and in none at 4.47 Å. The real crystal's pattern can be another.", "The anisotropy is for 0 K, and includes the dipolar energy. We haven't tested the orbital moments against measurements.", "The remaining notes are on the crystal's structure and ground state.", "r²SCAN can give a metal moments that are too large, or that the real one lacks, and can choose the wrong order.", "r²SCAN's large moments on Mn made several metals' volumes over 5% too large in our tests."], "structure": {"cell": {"a": 4.472, "c": 10.969}, "sites": [["Ba", "2a", 0, 0, 0], ["Mn", "4d", 0, 0.5, 0.25], ["Ge", "4e", 0, 0, 0.3729]], "relaxed_in": "r²SCAN", "starting_structure": "a calculated one from the Materials Project"}, "values": {"anisotropy_constant_MJ_per_m3": 0.36, "anisotropy_energy_meV_per_magnetic_atom": 0.12, "easy_axis": "c", "direction_is_clear_of_the_k_point_error": true, "orbital_moments_μB": {"spins along c": {"Mn": 0.01}, "spins along a": {"Mn": 0.007}}}, "ground_state": {"method": "r²SCAN", "program": "dft", "energy_above_hull_meV_per_atom": 0, "magnetic_order": "antiferromagnetic"}, "notes_on_the_results": {"notes": ["Spin–orbit coupling is added to the collinear state by second variation. In r²SCAN the spin moments within atomic spheres are Mn ±3.92 μB.", "The easy axis is c. Spins at right angles to it, along a, cost 0.122 meV per magnetic atom more, so K = 0.357 MJ/m³, to within about 0.069 from the k-points and how they are summed.", "In meV per magnetic atom, the energy along a less that along c is made of +0.116 from spin–orbit coupling in second variation with smearing, −0.047 from removing the smearing and +0.053 from the dipolar fields between the atoms (without a sample's shape). Half the change in each element's spin–orbit energy is Ba −0.001, Mn +0.064, Ge +0.053. That splits what two elements cause together equally between them, and would add up to the first part if second order were exact.", "Orbital moments are means over a site's atoms, projected on orthogonalised (Löwdin) atomic orbitals, in second variation, and positive where parallel to the atom's spin.", "The dipolar part is summed over the spin density of the run without spin–orbit coupling. It leaves out each atom's field on itself, taking an atom to be all the points that lie nearest to it. With touching spheres as the atoms, it would be +0.054 meV per magnetic atom, in place of +0.053.", "In its projected form, r²SCAN sees the spin density only along the direction that is being tested, so a tilt of the spins away from that direction has no exchange field.", "The finest k-mesh has 11,664 points. The directions' energies are summed on it by tetrahedra, which have no smearing but converge more slowly with the k-mesh. The density, the spin and orbital moments and the elements' shares have a Gaussian smearing of 0.1 eV. The PAW data and the cutoff, of 528 eV, are the defaults of the DFT code."]}, "run_times": {"this_property": ["r²SCAN single point (5 atoms, 432 k-points, spin-polarised): 16 s on 4 vCPUs (Intel Xeon).", "NumPy and SciPy, dipolar sum over the spin density: 3 s on 4 vCPUs (Intel Xeon).", "r²SCAN single point with force-theorem magnetic anisotropy, continued from the converged state, 2 runs (5 atoms, 432 k-points, spin-polarised): 2.5 min (3,456-point k-mesh for the non-self-consistent bands) and 6.5 min (11,664-point k-mesh for the non-self-consistent bands) on 4 vCPUs (Intel Xeon).", "Together these used 37 vCPU-minutes."]}}